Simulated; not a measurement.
{"subject": "A step of wet etching: the Si–Si bond of Si(SiH₃)(OH)₂–SiH₃, attacked in water by HF with HCl, with 3 further water molecules", "context": "The cluster is a free molecule that stands for one site of silicon, with no lattice to hold it. The etchant is met in HF–HCl cleans. Clusters and etchants are crossed systematically, so this needn't be a workable etch, and one step's rate isn't a film's etch rate.", "cluster_smiles": "O[Si:1](O)([SiH3])[SiH3:2]", "etchant_smiles": "[FH:3].Cl", "numbered_atoms": "1 is the centre, 2 leaves it, and 3 or an atom like it attacks. Protons on N, O, S and halogens are free to move, so the names are of the starting forms.", "total_charge": 0, "method": {"search": "A learned potential (OrbMol-v2), with a correction for the solvent that we fitted to DFT, searched at random for the complexes, intermediates and saddles, with protons passing directly or by way of the other molecules. It kept only paths on which the named etchant breaks the named bond, though a water may bind the centre too, and which leave the cluster's other bonds whole. So an attack by another of the molecules, on another bond or on a capping group may be faster. Most of that search ran on a quicker network that we taught to copy the potential, which then refined the lowest. All structures are closed shells, so no path by way of radicals, or of the solid's own electrons and holes, was searched.", "structures_and_vibrations": "B3LYP-D4 in PySCF, in a C-PCM continuum of water with SMD's radii (but at least 2 Å for metals), then converged the lowest candidates, followed each saddle downhill to both its ends by relaxations in short steps, and gave the vibrations, by differences of its forces. Its basis is def2-SVP on H to F, and def2-TZVP on heavier atoms without the main groups' f functions, with diffuse functions on N, chalcogens and halogens. Every structure, vibration and energy here is from DFT or beyond. ", "energies": "Final energies are single points by PySCF, in the def2-TZVPD basis with density fitting, in SMD's continuum of water at 25 °C, with SMD18's radii for Br and I and at least 2 Å for each metal. Elements past Kr have def2's scalar-relativistic core potentials, and there is no other relativity, no spin–orbit coupling and no counterpoise correction. The second continuum is C-PCM, with 1.2 times the van der Waals radii (1.32 Å for H, and at least 2.4 Å for metals) and no surface tensions. The values in a vacuum are on the same structures. There most ions with two or more negative charges don't bind their last electrons, which only the basis holds in. CCSD(T) is a composite estimate of its basis limit in a vacuum, with ωB97M-V's solvation energy added: Hartree–Fock in quadruple zeta, MP2's correlation extrapolated from triple and quadruple zeta (both by PySCF), and Psi4's DLPNO-CCSD(T) less its local MP2 in triple zeta, with its normal cut-offs, but for a tight one on pairs and looser ones on triples. The bases are jun-cc-pV(n+d)Z for H, B to F and Al to Cl, cc-pwCVnZ for the d block, and aug-cc-pwCVnZ less its highest diffuse shell for the heavier p block, with core potentials from Cu on. The d block's outer cores and the heavier p block's d shells are correlated, and other cores are frozen. On 14 small reactions of ours, the local approximation was 0.014 eV (0.6% of their mean size) from canonical CCSD(T) on average, and at most 0.04 eV (3%), and bound every complex a little too weakly.", "charges_and_bond_orders": "Charges, Wiberg's bond orders (both in intrinsic atomic orbitals) and frontier levels are ωB97M-V's in SMD. Atoms are numbered by their lines in that point's own structure, and angles are in degrees.", "free_energies": "A free energy adds to each method's energy the zero-point and thermal terms of a rigid rotor and harmonic oscillator, with Grimme's free-rotor entropy for soft modes, at 1 mol/L. Each state is the lowest arrangement that was found for it, with no symmetry number or entropy of conformers, so values are for one bond. Changes of conformer and of hydrogen bonds, the moves of protons away from an intermediate's centre or within the reactants' and products' complexes, and a metal's uptake of water are all taken to be fast.", "barriers_and_rates": "The barrier is the largest rise in free energy along the path, from the separate reactants, their complex, or any intermediate that is reached before that rise's top. B3LYP-D4, with estimated thermal terms, judges which minima off the path are so reached. But where such a minimum seemed deep enough to raise the barrier, and its way in lay within about 30 kJ/mol of that top, ωB97M-V at 25 °C settles it for all methods. Every method's barrier is along the path that is lowest by ωB97M-V, which needn't be its own lowest. Rates are Eyring's, with no tunnelling or recrossing. The continuum is that of pure water at 25 °C at every temperature, which is a rough stand-in for a hot or concentrated bath, and its own entropy is counted in the energy. Bringing molecules together costs a gas's entropy here, so a barrier from the separate reactants probably grows too fast with temperature, by roughly 15 kJ/mol in 100 K, and these rates give no reliable activation energy."}, "known_errors": "These calculations missed their check against measurements, in every method. On 31 measured rates of molecules in water, ωB97M-V's barriers are 13 kJ/mol (17%) off on average, which is over a hundredfold in rate. It orders 49 of 53 clearly different pairs of molecules' rates rightly, but its differences are about as far off as the measured ones are large. Against 19 etch rates of Si, Ge and their compounds, each taken as one site's barrier, it's 27 kJ/mol (30%) off, and orders only 16 of 21 clear pairs rightly, so it doesn't predict selectivities. Its 22 activation energies are 30 kJ/mol (51%) too low on average. No molecule tested an oxidation, fluoride's attack on Si, or any bond of Si or Ge but Si–O, and nothing tested HfO₂, ZrO₂, a low-k film or any III–V compound but AlN. For Si–Si and Si–H bonds, ωB97M-V's barriers are 4 kJ/mol (5%) off on average against five etch rates of silicon, in baths with no oxidant. In our own tests, three new searches in place of the one, with an earlier and less thorough way of following them up, moved 102 barriers by 4 kJ/mol (6%) on average, 13 of them by over 10, and by at most 26. Converging and vibrating the structures again in a triple-zeta basis on every atom moved 21 smaller cases' barriers by 1.2 kJ/mol (1.4%) on average, and by at most 4. The forces leave out the grid's response. Adding it, on a finer grid, moved 34 structures' free energies by 0.3 kJ/mol on average (0.4% of a typical barrier), and by at most 3.", "separate_reactants": {"about": "The zero of every level is the cluster alone at 1 mol/L, and the etchant together with its waters at 1 mol/L, each in the continuum. That leaves out the coming together of Cl⁻, H₃O⁺ and HF from a dilute bath, whose free energy is +45 kJ/mol by ωB97M-V at 1 mol/L, from three waters round each.", "cluster": {"centre": "Si2", "centre's_charge": 1.08, "centre's_neighbours": [{"atoms": "Si2–Si5", "group": "SiH₃, which leaves", "length_ang": 2.353, "bond_order": 0.93, "charge": 0.33}, {"atoms": "Si2–O1", "group": "OH", "length_ang": 1.664, "bond_order": 0.75, "charge": -0.91, "hydrogen_bonds_accepted": 0, "angle_from_the_leaving_atom": 111}, {"atoms": "Si2–O3", "group": "OH", "length_ang": 1.664, "bond_order": 0.75, "charge": -0.91, "hydrogen_bonds_accepted": 0, "angle_from_the_leaving_atom": 104}, {"atoms": "Si2–Si4", "group": "SiH₃", "length_ang": 2.353, "bond_order": 0.93, "charge": 0.33, "angle_from_the_leaving_atom": 115}], "highest_filled_eV": -9.265, "lowest_empty_eV": 0.773}, "etchant_with_its_waters": {"molecules": "Cl⁻ + HF + H₃O⁺ + 2 H₂O", "highest_filled_eV": -9.801, "imaginary_modes_counted_as_real_per_cm": ["38i"]}}, "mechanism": "associative: the centre takes a new group, and the bond breaks afterwards", "lowest_path_found": [{"point": "the reactants' complex", "molecules": "Si₃H₈O₂ + HF + Cl⁻ + H₃O⁺ + 2 H₂O", "free_energy_at_25_C_kJ_per_mol": {"ωB97M-V": 13.1, "PBE0-D3(BJ)": 8.8, "r²SCAN-D4": 11.4, "LC-ωPBE-D3(BJ)": 13.7, "CCSD(T)": 11.7, "ωB97M-V in C-PCM": 15.9}, "energy_without_thermal_terms_by_ωB97M-V_kJ_per_mol": -50.4, "centre": "Si2", "centre's_charge": 1.05, "centre's_neighbours": [{"atoms": "Si2–Si5", "group": "SiH₃, which leaves", "length_ang": 2.353, "bond_order": 0.95, "charge": 0.35}, {"atoms": "Si2–O1", "group": "OH", "length_ang": 1.649, "bond_order": 0.79, "charge": -0.91, "hydrogen_bonds_accepted": 0, "angle_from_the_leaving_atom": 106}, {"atoms": "Si2–O3", "group": "OH", "length_ang": 1.688, "bond_order": 0.7, "charge": -0.85, "hydrogen_bonds_accepted": 1, "angle_from_the_leaving_atom": 109}, {"atoms": "Si2–Si4", "group": "SiH₃", "length_ang": 2.354, "bond_order": 0.94, "charge": 0.34, "angle_from_the_leaving_atom": 114}], "imaginary_modes_counted_as_real_per_cm": ["24i"]}, {"point": "saddle 1", "what": "Between the two ends of its descents, Si2–F6 forms and H22 moves from F6 to O8.", "unstable_mode_per_cm": "142i", "that_mode_mostly_changes": ["Si2–F6", "F6–H22"], "free_energy_at_25_C_kJ_per_mol": {"ωB97M-V": 66.1, "PBE0-D3(BJ)": 71.0, "r²SCAN-D4": 63.7, "LC-ωPBE-D3(BJ)": 72.5, "CCSD(T)": 72.2, "ωB97M-V in C-PCM": 72.1}, "energy_without_thermal_terms_by_ωB97M-V_kJ_per_mol": -4.3, "centre": "Si2", "centre's_charge": 1.11, "centre's_neighbours": [{"atoms": "Si2–Si5", "group": "SiH₃, which leaves", "length_ang": 2.387, "bond_order": 0.88, "charge": 0.25}, {"atoms": "Si2–O1", "group": "OH", "length_ang": 1.681, "bond_order": 0.72, "charge": -0.87, "hydrogen_bonds_accepted": 1, "angle_from_the_leaving_atom": 95}, {"atoms": "Si2–O3", "group": "OH", "length_ang": 1.71, "bond_order": 0.65, "charge": -0.81, "hydrogen_bonds_accepted": 1, "angle_from_the_leaving_atom": 100}, {"atoms": "Si2–Si4", "group": "SiH₃", "length_ang": 2.347, "bond_order": 0.92, "charge": 0.34, "angle_from_the_leaving_atom": 104}, {"atoms": "Si2–F6", "group": "F", "length_ang": 2.116, "bond_order": 0.22, "charge": -0.64, "hydrogen_bonds_accepted": 1, "angle_from_the_leaving_atom": 178}], "other_changing_bonds": [{"atoms": "F6–H22", "length_ang": 1.374, "bond_order": 0.23}, {"atoms": "O8–H22", "length_ang": 1.057, "bond_order": 0.6}]}, {"point": "intermediate 1", "what": "an adduct", "molecules": "Si₃H₈O₂F⁻ + Cl⁻ + 2 H₃O⁺ + H₂O", "free_energy_at_25_C_kJ_per_mol": {"ωB97M-V": 60.9, "PBE0-D3(BJ)": 63.3, "r²SCAN-D4": 56.0, "LC-ωPBE-D3(BJ)": 72.2, "CCSD(T)": 63.3, "ωB97M-V in C-PCM": 71.0}, "energy_without_thermal_terms_by_ωB97M-V_kJ_per_mol": -19.6, "centre": "Si2", "centre's_charge": 1.22, "centre's_neighbours": [{"atoms": "Si2–Si5", "group": "SiH₃, which leaves", "length_ang": 2.456, "bond_order": 0.8, "charge": 0.14}, {"atoms": "Si2–O1", "group": "OH", "length_ang": 1.722, "bond_order": 0.64, "charge": -0.83, "hydrogen_bonds_accepted": 1, "angle_from_the_leaving_atom": 95}, {"atoms": "Si2–O3", "group": "OH", "length_ang": 1.722, "bond_order": 0.64, "charge": -0.83, "hydrogen_bonds_accepted": 1, "angle_from_the_leaving_atom": 95}, {"atoms": "Si2–Si4", "group": "SiH₃", "length_ang": 2.377, "bond_order": 0.88, "charge": 0.29, "angle_from_the_leaving_atom": 94}, {"atoms": "Si2–F6", "group": "F", "length_ang": 1.777, "bond_order": 0.4, "charge": -0.63, "hydrogen_bonds_accepted": 1, "angle_from_the_leaving_atom": 178}]}, {"point": "saddle 2", "what": "Between the two ends of its descents, Si2–Si5 breaks, H12 moves from O3 to Si5 and H22 moves from O8 to O3.", "unstable_mode_per_cm": "51i", "that_mode_mostly_changes": ["Si5–H12", "Si2–Si5"], "free_energy_at_25_C_kJ_per_mol": {"ωB97M-V": 84.6, "PBE0-D3(BJ)": 92.0, "r²SCAN-D4": 87.0, "LC-ωPBE-D3(BJ)": 107.9, "CCSD(T)": 90.1, "ωB97M-V in C-PCM": 102.1}, "energy_without_thermal_terms_by_ωB97M-V_kJ_per_mol": 11.5, "centre": "Si2", "centre's_charge": 1.55, "centre's_neighbours": [{"atoms": "Si2–Si5", "group": "SiH₃, which leaves", "length_ang": 3.544, "bond_order": 0.07, "charge": -0.28}, {"atoms": "Si2–O1", "group": "OH", "length_ang": 1.663, "bond_order": 0.7, "charge": -0.85, "hydrogen_bonds_accepted": 1, "angle_from_the_leaving_atom": 80}, {"atoms": "Si2–O3", "group": "OH", "length_ang": 1.654, "bond_order": 0.72, "charge": -0.87, "hydrogen_bonds_accepted": 1, "angle_from_the_leaving_atom": 66}, {"atoms": "Si2–Si4", "group": "SiH₃", "length_ang": 2.338, "bond_order": 0.92, "charge": 0.34, "angle_from_the_leaving_atom": 79}, {"atoms": "Si2–F6", "group": "F", "length_ang": 1.618, "bond_order": 0.63, "charge": -0.58, "hydrogen_bonds_accepted": 0, "angle_from_the_leaving_atom": 168}], "other_changing_bonds": [{"atoms": "O3–H12", "length_ang": 1.024, "bond_order": 0.66}, {"atoms": "O3–H22", "length_ang": 1.563, "bond_order": 0.17}, {"atoms": "Si5–H12", "length_ang": 2.303, "bond_order": 0.17}, {"atoms": "O8–H22", "length_ang": 1.025, "bond_order": 0.65}]}, {"point": "the products' complex", "molecules": "Si₂H₅O₂F + SiH₄ + Cl⁻ + H₃O⁺ + 2 H₂O", "free_energy_at_25_C_kJ_per_mol": {"ωB97M-V": -114.2, "PBE0-D3(BJ)": -90.3, "r²SCAN-D4": -103.3, "LC-ωPBE-D3(BJ)": -96.9, "CCSD(T)": -113.3, "ωB97M-V in C-PCM": -116.7}, "energy_without_thermal_terms_by_ωB97M-V_kJ_per_mol": -174.9, "centre": "Si2", "centre's_charge": 1.59, "centre's_neighbours": [{"atoms": "Si2–Si5", "group": "SiH₄, which leaves", "length_ang": 4.35, "bond_order": 0, "charge": 0.56}, {"atoms": "Si2–O1", "group": "OH", "length_ang": 1.627, "bond_order": 0.79, "charge": -0.9, "hydrogen_bonds_accepted": 1}, {"atoms": "Si2–O3", "group": "OH", "length_ang": 1.655, "bond_order": 0.71, "charge": -0.87, "hydrogen_bonds_accepted": 1}, {"atoms": "Si2–Si4", "group": "SiH₃", "length_ang": 2.34, "bond_order": 0.92, "charge": 0.31}, {"atoms": "Si2–F6", "group": "F", "length_ang": 1.621, "bond_order": 0.62, "charge": -0.59, "hydrogen_bonds_accepted": 0}]}], "barrier": {"at_25_C_kJ_per_mol": {"ωB97M-V": 84.6, "PBE0-D3(BJ)": 92.0, "r²SCAN-D4": 87.0, "LC-ωPBE-D3(BJ)": 107.9, "CCSD(T)": 90.1, "ωB97M-V in C-PCM": 102.1}, "range_over_the_methods_kJ_per_mol": 23.3, "that_range_as_percent_of_ωB97M-V's_barrier": 28, "by_ωB97M-V_it_runs": "from the separate reactants to saddle 2", "its_parts_by_ωB97M-V_kJ_per_mol": {"energy_in_a_vacuum": 61.0, "the_continuum": -49.4, "zero_point_energy": 17.2, "thermal_enthalpy": -1.8, "minus_T_times_entropy": 57.7}, "the_same_rise_by_the_structures'_B3LYP-D4_kJ_per_mol": 98.9}, "rates": [{"celsius": 25, "barrier_by_ωB97M-V_kJ_per_mol": 84.6, "log10_of_the_rate_per_second_with_1_mol_per_L_of_etchant_with_its_parts_together": {"ωB97M-V": -2.0, "PBE0-D3(BJ)": -3.3, "r²SCAN-D4": -2.5, "LC-ωPBE-D3(BJ)": -6.1, "CCSD(T)": -3.0, "ωB97M-V in C-PCM": -5.1}}, {"celsius": 80, "barrier_by_ωB97M-V_kJ_per_mol": 95.3, "log10_of_the_rate_per_second_with_1_mol_per_L_of_etchant_with_its_parts_together": {"ωB97M-V": -1.2, "PBE0-D3(BJ)": -2.3, "r²SCAN-D4": -1.6, "LC-ωPBE-D3(BJ)": -4.7, "CCSD(T)": -2.0, "ωB97M-V in C-PCM": -3.8}}], "net_reaction": {"about": "That bond's reaction with the neutral reagent, between separate molecules in the continuum with no explicit water, each at 1 mol/L but for water, which is pure. Against eight measured equilibria, ωB97M-V's net reactions are 28 kJ/mol (109%) too favourable for the four in which HF replaces a borate's OH, and 6 (47%) off on average for the rest. Against the NBS tables (Wagman et al., J. Phys. Chem. Ref. Data 11, Suppl. 2, 1982), ωB97M-V in SMD hydrates a lone HF 14 kJ/mol (43%) too weakly, and a water 4 kJ/mol (16%) too strongly, which by itself makes the side with HF too high.", "smiles": "F + O[Si](O)([SiH3])[SiH3] >> O[Si](O)(F)[SiH3] + [SiH4]", "free_energy_at_25_C_kJ_per_mol": {"ωB97M-V": -163.4, "PBE0-D3(BJ)": -140.1, "r²SCAN-D4": -158.7, "LC-ωPBE-D3(BJ)": -147.7, "CCSD(T)": -158.3, "ωB97M-V in C-PCM": -165.0}, "energy_without_thermal_terms_by_ωB97M-V_kJ_per_mol": -156.4}, "other_saddles_or_held_points": {"about": "These are the structures' own B3LYP-D4 energies, with no thermal terms, above the reactants' complex. None is on the paths above.", "list": [{"between": ["the reactants' complex", "an adduct"], "is_a_saddle": true, "energy_kJ_per_mol": 51.9, "changing_bonds_ang": ["Si–F 2.36", "F–H 1.16", "O–H 1.20"]}, {"between": ["the products' complex", "an adduct"], "is_a_saddle": true, "energy_kJ_per_mol": 101.9, "changing_bonds_ang": ["O–H 1.51", "Si–Si 3.32", "O–H 1.46", "Si–H 2.63", "O–H 1.05", "O–H 1.04"]}]}, "starts_in_the_search": 8321, "series": ["Si–SiH₃, with OH or SiH₃ on the centre, in which what changes is the number of SiH₃ groups on the centre", "Si(SiH₃)–SiH₃, with H or OH on the centre, in which what changes is the number of OH groups on the centre", "Si(SiH₃)–SiH₃, with OH or F on the centre, in which what changes is the number of F groups on the centre", "M(OH)₂ with two M′H₃ groups, one of which leaves, in which what changes is the elements M and M′", "Si(SiH₃)(OH)₂–SiH₃ with each etchant"], "structures_ang": {"the separate cluster": ["O -1.272 -1.494 0.429", "Si -0.250 -0.180 0.429", "O -0.117 0.490 1.946", "Si -1.259 1.321 -1.077", "Si 1.951 -0.820 -0.104", "H -1.014 -2.288 0.924", "H -0.899 0.903 2.347", "H -2.605 1.724 -0.587", "H -0.422 2.542 -1.217", "H -1.409 0.693 -2.417", "H 2.867 0.349 -0.034", "H 1.998 -1.378 -1.482", "H 2.433 -1.861 0.844"], "the reactants' complex": ["O -1.632 -0.227 -0.941", "Si -0.137 -0.144 -1.632", "O 1.009 -0.960 -0.700", "Si 0.679 2.062 -1.749", "Si -0.341 -1.218 -3.715", "F 0.396 -1.970 3.143", "Cl -2.098 1.468 1.585", "O 1.808 -0.352 1.713", "O -1.862 -1.439 2.597", "O 0.862 1.873 2.389", "H -1.814 0.328 -0.140", "H 1.526 -0.553 0.761", "H 1.129 2.562 -0.424", "H 1.831 2.110 -2.688", "H -0.388 2.958 -2.265", "H 0.967 -1.224 -4.421", "H -1.336 -0.504 -4.558", "H -0.791 -2.625 -3.529", "H 1.008 -1.932 -0.718", "H -0.602 -1.740 2.894", "H 1.441 0.600 1.969", "H 1.319 -1.009 2.294", "H -2.172 -1.993 1.861", "H -1.941 -0.499 2.278", "H 1.234 2.601 1.865", "H -0.095 1.827 2.130"], "saddle 1": ["O -0.714 1.170 -1.469", "Si -1.130 0.204 -0.158", "O 0.022 0.132 1.104", "Si -2.391 -1.747 -0.489", "Si -2.689 1.753 0.775", "F 0.283 -1.114 -1.019", "Cl 4.180 -1.247 0.930", "O 2.505 -0.184 -1.335", "O 1.440 -1.775 1.852", "O 1.870 2.310 -1.142", "H 2.038 2.697 -0.269", "H 2.408 -1.622 1.538", "H -1.812 -2.884 0.278", "H -2.438 -2.124 -1.927", "H -3.800 -1.577 -0.030", "H -3.828 1.952 -0.169", "H -3.285 1.259 2.053", "H -2.132 3.109 1.066", "H 0.835 -0.981 1.498", "H 3.106 -0.502 -0.591", "H 2.356 0.823 -1.225", "H 1.557 -0.630 -1.196", "H 1.125 -2.604 1.448", "H -0.112 0.729 1.857", "H -0.292 0.688 -2.199", "H 0.899 2.168 -1.180"], "intermediate 1": ["O -0.104 1.430 -0.517", "Si -0.785 0.408 0.691", "O 0.225 -0.889 1.204", "Si -3.113 0.431 1.165", "Si -0.200 1.884 2.565", "F -1.253 -0.657 -0.653", "Cl 3.902 -0.255 -1.032", "O 1.731 -2.203 -0.375", "O 1.372 0.558 -2.398", "O 0.248 -1.797 -2.479", "H 0.301 2.250 -0.197", "H 0.737 -0.731 2.011", "H -3.474 1.289 2.330", "H -3.904 0.928 0.001", "H -3.610 -0.942 1.473", "H -0.907 3.199 2.444", "H -0.670 1.309 3.865", "H 1.242 2.234 2.789", "H 1.218 -2.230 -1.246", "H -0.069 -2.367 -3.196", "H 2.527 -1.595 -0.545", "H 1.110 -1.698 0.288", "H 2.270 0.355 -1.965", "H 0.761 0.940 -1.650", "H -0.529 -1.508 -1.943", "H 0.973 -0.341 -2.630"], "saddle 2": ["O -0.642 1.173 -0.627", "Si -1.360 -0.105 0.158", "O -0.248 -1.046 0.942", "Si -3.201 0.526 1.453", "Si 0.240 1.506 2.880", "F -1.799 -1.034 -1.092", "Cl 3.649 0.260 -0.581", "O 1.761 -2.035 -0.347", "O 1.288 0.684 -2.337", "O 0.738 -1.840 -2.765", "H -0.371 1.926 -0.068", "H 0.047 -0.493 1.751", "H -3.003 1.919 1.920", "H -4.439 0.456 0.631", "H -3.320 -0.393 2.610", "H 0.134 2.674 1.896", "H -0.574 2.115 4.010", "H 1.632 1.817 3.408", "H 1.403 -2.100 -1.289", "H 1.096 -2.324 -3.528", "H 2.464 -1.297 -0.368", "H 0.983 -1.679 0.216", "H 2.133 0.611 -1.766", "H 0.538 0.945 -1.708", "H -0.222 -2.004 -2.762", "H 1.073 -0.260 -2.637"], "the products' complex": ["O -1.857 0.806 -0.581", "Si -1.690 -0.803 -0.398", "O -0.159 -1.180 -0.900", "Si -2.225 -1.657 1.714", "Si 2.058 -1.464 1.706", "F -2.702 -1.443 -1.490", "Cl -0.709 2.549 1.549", "O 1.377 0.769 -1.875", "O -0.654 2.015 -2.807", "O 1.978 2.264 0.067", "H -1.496 1.417 0.134", "H 0.123 -2.105 -0.985", "H -1.378 -1.008 2.742", "H -1.987 -3.123 1.718", "H -3.656 -1.382 1.993", "H 1.099 -2.592 1.621", "H 2.823 -1.364 0.440", "H 3.000 -1.711 2.828", "H 1.323 -0.203 1.949", "H 1.665 1.357 -1.059", "H 0.630 1.295 -2.352", "H 0.910 -0.034 -1.505", "H -1.268 1.656 -2.128", "H -0.992 1.697 -3.659", "H 1.148 2.359 0.608", "H 2.640 1.885 0.668"]}, "run_times": ["search by a learned potential (OrbMol-v2) plus a model of solvation (26 atoms): 556 s on 32 vCPUs (AMD EPYC).", "convergence of saddles, with the descents to their ends, by B3LYP-D4 in C-PCM water, in PySCF, 6 runs (26 atoms): 582 to 1,648 s each on 8 vCPUs (AMD EPYC, Intel Xeon).", "relaxation of the lowest candidates by B3LYP-D4 in C-PCM water, in PySCF, 5 runs (26 atoms): 64 to 566 s each on 8 vCPUs (AMD EPYC, Intel Xeon).", "vibrations by B3LYP-D4 in C-PCM water, in PySCF, 6 runs (26 atoms): 729 to 1,124 s each on 16 vCPUs (AMD EPYC, Intel Xeon).", "def2-TZVPD single points in PySCF, in four functionals in SMD water, and in ωB97M-V also in C-PCM and a vacuum, 15 runs (2 to 26 atoms): 11 to 1,211 s each on 4 vCPUs (AMD EPYC, Intel Xeon).", "search by a learned potential (OrbMol-v2) plus a model of solvation, 4 runs (13 atoms): 25 to 255 s each on 16 vCPUs (AMD EPYC, Intel Xeon).", "relaxation of the lowest candidates by B3LYP-D4 in C-PCM water, in PySCF, 10 runs (2 to 13 atoms): 12 to 258 s each on 4 vCPUs (AMD EPYC).", "vibrations by B3LYP-D4 in C-PCM water, in PySCF, 6 runs (2 to 13 atoms): 7 to 368 s each on 4 vCPUs (AMD EPYC).", "search by a learned potential (OrbMol-v2) plus a model of solvation, 3 runs (2 to 10 atoms): 11 to 263 s each on 4 vCPUs (AMD EPYC)."]}